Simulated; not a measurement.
{"formula": "Sb2Te3", "space_group": "C2/m", "property": "spin–orbit splittings at the band edges", "method": {"name": "r²SCAN with spin–orbit coupling", "program": "dft", "known_error": "In our tests on 11 semiconductors with no atom heavier than tellurium, r²SCAN's split-off energies were typically 5% under the measured ones (in Carrier and Wei, arXiv:cond-mat/0403409), while its gaps are usually too narrow, and its spin splittings have had only one test against measurement (Sakano et al., arXiv:1205.3005)."}, "notes": ["The bands, and so the gap, were made self-consistent with spin–orbit coupling, with no atom moved.", "The crystal has an inversion, which with time reversal keeps every level twofold, so no band's spins are split.", "Coordinates of k are in the reciprocal axes of the conventional cell.", "The remaining notes are on the crystal's structure and ground state.", "A crystal with this formula and space group has been made, but this one began from another, predicted structure, and needn't have the same arrangement of atoms.", "The ground state's two gaps alone don't show whether spin–orbit coupling has inverted the bands.", "Without spin–orbit coupling, a narrow gap in r²SCAN+rVV10 of a compound of Sb, Te, Hg or Tl can be too wide as well as too narrow.", "With spin–orbit coupling a gap in r²SCAN+rVV10 is usually too narrow, unless the bands are inverted, so it needn't be nearer the real one than the gap without."], "caution": "Some of these results are doubtful; see the notes after them.", "structure": {"cell": {"a": 15.027, "b": 4.264, "c": 10.442, "beta": 95.76}, "sites": [["Sb", "4i", 0.1138, 0, 0.4514], ["Sb", "4i", 0.3021, 0, 0.8606], ["Te", "4i", 0.1225, 0, 0.9608], ["Te", "4i", 0.2798, 0, 0.3412], ["Te", "4i", 0.4718, 0, 0.7117]], "relaxed_in": "r²SCAN+rVV10", "starting_structure": "a calculated one from the Alexandria database"}, "values": {"r²SCAN_gap_without_the_coupling_eV": 0.37, "r²SCAN_gap_with_the_coupling_eV": 0.25, "valence_top_at": "near k = (0.13, 0, 0.25)", "conduction_bottom_at": "zone-boundary point k = (1, 0, 0)", "valence_spin_splitting_meV": 0, "valence_spin_splitting_coefficient_α_eV_Å": 0, "conduction_spin_splitting_meV": 0, "conduction_spin_splitting_coefficient_α_eV_Å": 0}, "measured": ["Measured on Sb2Te3 (phase not stated): band gap 0.3 eV (thermal gap, slowly crystallized samples; zero gap also reported).", "Measured on Sb2Te3 (R-3m): band gap 0.3 eV (300 K)."], "ground_state": {"method": "r²SCAN+rVV10", "program": "dft", "energy_above_hull_meV_per_atom": 0, "magnetic_order": "none"}, "notes_on_the_results": {"notes": ["In so narrow a gap the coupling may have inverted the bands, which this calculation doesn't check.", "Without the coupling, neither edge is a threefold level that lies clear of the other bands, so no split-off energy is given."]}, "run_times": {"this_property": ["r²SCAN single point, 2 runs (10 atoms): 11 s (36 k-points) and 17 s (120 k-points) on 4 vCPUs (AMD EPYC).", "r²SCAN single point with band energies, 3 runs (10 atoms, 80 k-points): from 11 s (bands at 133 k-points) to 13 s (bands at 97 k-points) on 16 vCPUs (AMD EPYC), summing to 36 s.", "r²SCAN single point with band energies (10 atoms, 80 k-points, bands at 17 k-points): 15 s on 4 vCPUs (AMD EPYC).", "r²SCAN+SOC single point with band energies (10 atoms, 60 k-points, with a search for the band edges over many further k-points): 18 s on 16 vCPUs (AMD EPYC).", "Together these used 17 vCPU-minutes."]}}